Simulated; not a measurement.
{"series": "On the (10-14) face of a dichloride of the CdCl₂ type, Zn(C₂H₅)₂ hands one C₂H₅ to a metal atom, and leaves with one of the surface's halogen atoms", "what_changes": "the compound", "about": "These values are gathered from the members' own records, and the series may have further members that aren't given here. A pair of members is compared in the methods that have both. The methods disagree on it if two put it in opposite orders, each by more than any stated margin, and it's otherwise too close to tell if one is within that margin. Signs are counted likewise. A percentage is null where the mean size is within the margin. Agreement between methods doesn't show that they're right.", "quantities": [{"quantity": "the largest rise on the whole way from the reactants to the products, any desorption included, in eV", "methods_and_checks": ["A model of a step in thermal atomic layer etching. Materials and reagents are varied systematically, so this pair needn't be a known or workable etch. A star marks what is bound to the surface. Each gas is the one written molecule, though some would condense or form dimers, as those of Al and Ga do strongly. Plane-wave PAW DFT on slabs in the DFT code, with no zero-point terms. A learned potential proposed the structures, r²SCAN+rVV10 converged them, and any other method is a single point on those. This sort missed our check against the temperatures at which chlorosilanes begin to exchange Cl for F on fluoride powders, which tests only an order. Over 14 cases, the path's highest point over the free reagent in r²SCAN+rVV10 put 16 of 22 like pairs (73%) in the measured order, where the mark was 75% and chance gives 50%. No other reagent or sort of surface was tested. Si(CH₃)₄, which doesn't react, lay above SiCl₄ on 5 of the 5 fluorides that have both values, where the mark was 5 of 6. No single step's measured barrier was found. RPBE has no dispersion term, so can put a state that dispersion binds, as it does a large adsorbed molecule, far too high. The methods' agreement is therefore also counted without it. A search with twice the effort and another seed led DFT to a highest saddle or a product over 0.1 eV lower in 8 of 28 repeated cases (by up to 1.19 eV), and to another sort of outcome in 3. On bare oxides alone, it found a lower one in 4 of 7. "], "members": [{"member": "CoCl₂", "note": "Cl* + Zn(C₂H₅)₂ → C₂H₅* + ZnCl(C₂H₅). Zn goes to a bridging Cl of the same Co atom. The total spin changes on the way. In r²SCAN+rVV10 this path's own products lie 0.9 eV above the saddle. The gap all but closes on the way. Its rise runs up to a product that has a lower form."}, {"member": "FeCl₂", "note": "Cl* + Zn(C₂H₅)₂ → C₂H₅* + ZnCl(C₂H₅). Zn goes to a bridging Cl of the same Fe atom. In r²SCAN+rVV10 this path's own products lie 0.7 eV above the saddle. The gap all but closes on the way. HSE06-D3(BJ) is less sure here. Its own record lists a doubt.", "r²SCAN+rVV10": 1.43, "HSE06-D3(BJ)": 1.4, "rev-vdW-DF2": 1.12, "RPBE": 0.96}, {"member": "MgCl₂", "note": "Cl* + Zn(C₂H₅)₂ → C₂H₅* + ZnCl(C₂H₅). Zn goes to a bridging Cl of the same Mg atom. In r²SCAN+rVV10 this path's own products lie 0.5 eV above the saddle. Its path ends far above the lowest product."}, {"member": "NiCl₂", "note": "Cl* + Zn(C₂H₅)₂ → C₂H₅* + ZnCl(C₂H₅). Zn goes to a bridging Cl of the same Ni atom. The total spin changes on the way. In r²SCAN+rVV10 this path's own products lie 0.3 eV above the saddle. A second try's path, which wasn't taken, has its top 0.5 eV lower in r²SCAN+rVV10, so there may be an easier way. The gap all but closes on the way. It runs up to products 0.1 eV above their lowest form. Its own record lists a doubt. ", "r²SCAN+rVV10": 1.65, "HSE06-D3(BJ)": 2.18, "rev-vdW-DF2": 0.8, "RPBE": 0.3}], "agreement": {"margin": 0.03, "all methods but RPBE": {"on_each_member's_sign": {"agree": 2, "disagree": 0}, "on_each_pair's_order": {"agree": 0, "disagree": 1}}, "all methods": {"on_each_member's_sign": {"agree": 2, "disagree": 0}, "on_each_pair's_order": {"agree": 0, "disagree": 1}}, "HSE06-D3(BJ) against r²SCAN+rVV10": {"on_each_member's_sign": {"agree": 2, "disagree": 0}, "on_each_pair's_order": {"agree": 1, "disagree": 0}, "mean_difference": 0.25, "mean_absolute_difference_as_percent_of_the_mean_size": 18.2, "mean_absolute_difference_in_changes_between_members_as_percent_of_their_mean_size": 254.5}, "rev-vdW-DF2 against r²SCAN+rVV10": {"on_each_member's_sign": {"agree": 2, "disagree": 0}, "on_each_pair's_order": {"agree": 0, "disagree": 1}, "mean_difference": -0.58, "mean_absolute_difference_as_percent_of_the_mean_size": 37.7, "mean_absolute_difference_in_changes_between_members_as_percent_of_their_mean_size": 245.5}, "RPBE against r²SCAN+rVV10": {"on_each_member's_sign": {"agree": 2, "disagree": 0}, "on_each_pair's_order": {"agree": 0, "disagree": 1}, "mean_difference": -0.91, "mean_absolute_difference_as_percent_of_the_mean_size": 59.1, "mean_absolute_difference_in_changes_between_members_as_percent_of_their_mean_size": 400.0}}}, {"quantity": "the adsorption energy, in eV", "methods_and_checks": ["A model of a step in thermal atomic layer etching. Materials and reagents are varied systematically, so this pair needn't be a known or workable etch. A star marks what is bound to the surface. Each gas is the one written molecule, though some would condense or form dimers, as those of Al and Ga do strongly. Plane-wave PAW DFT on slabs in the DFT code, with no zero-point terms. A learned potential proposed the structures, r²SCAN+rVV10 converged them, and any other method is a single point on those. This sort missed our check against the temperatures at which chlorosilanes begin to exchange Cl for F on fluoride powders, which tests only an order. Over 14 cases, the path's highest point over the free reagent in r²SCAN+rVV10 put 16 of 22 like pairs (73%) in the measured order, where the mark was 75% and chance gives 50%. No other reagent or sort of surface was tested. Si(CH₃)₄, which doesn't react, lay above SiCl₄ on 5 of the 5 fluorides that have both values, where the mark was 5 of 6. No single step's measured barrier was found. RPBE has no dispersion term, so can put a state that dispersion binds, as it does a large adsorbed molecule, far too high. The methods' agreement is therefore also counted without it. A search with twice the effort and another seed led DFT to a highest saddle or a product over 0.1 eV lower in 8 of 28 repeated cases (by up to 1.19 eV), and to another sort of outcome in 3. On bare oxides alone, it found a lower one in 4 of 7. "], "members": [{"member": "CoCl₂", "note": "Cl* + Zn(C₂H₅)₂ → C₂H₅* + ZnCl(C₂H₅). The gas is bound as an adduct, by its Zn to the surface's Cl. The gap all but closes on the way. HSE06-D3(BJ) is less sure here. Its own record lists a doubt.", "r²SCAN+rVV10": -0.9, "HSE06-D3(BJ)": -0.78, "rev-vdW-DF2": -0.71, "RPBE": 0.36}, {"member": "FeCl₂", "note": "Cl* + Zn(C₂H₅)₂ → C₂H₅* + ZnCl(C₂H₅). The gap all but closes on the way. HSE06-D3(BJ) is less sure here. Its own record lists a doubt.", "r²SCAN+rVV10": -0.8, "HSE06-D3(BJ)": -0.64, "rev-vdW-DF2": -0.56, "RPBE": 0.43}, {"member": "MgCl₂", "note": "Cl* + Zn(C₂H₅)₂ → C₂H₅* + ZnCl(C₂H₅). Its own record lists a doubt.", "r²SCAN+rVV10": -0.74, "HSE06-D3(BJ)": -0.75, "rev-vdW-DF2": -0.49, "RPBE": 0.43, "ωB97M-V": -0.74}, {"member": "NiCl₂", "note": "Cl* + Zn(C₂H₅)₂ → C₂H₅* + ZnCl(C₂H₅). The gas is bound as an adduct, by its Zn to the surface's Cl. The gap all but closes on the way. Its own record lists a doubt.", "r²SCAN+rVV10": -0.93, "HSE06-D3(BJ)": -0.82, "rev-vdW-DF2": -0.75, "RPBE": 0.3}], "agreement": {"margin": 0.03, "all methods but RPBE": {"on_each_member's_sign": {"agree": 4, "disagree": 0}, "on_each_pair's_order": {"agree": 3, "disagree": 1, "too_close_to_tell": 2}}, "all methods": {"on_each_member's_sign": {"agree": 0, "disagree": 4}, "on_each_pair's_order": {"agree": 3, "disagree": 1, "too_close_to_tell": 2}}, "HSE06-D3(BJ) against r²SCAN+rVV10": {"on_each_member's_sign": {"agree": 4, "disagree": 0}, "on_each_pair's_order": {"agree": 3, "disagree": 1, "too_close_to_tell": 2}, "mean_difference": 0.095, "mean_absolute_difference_as_percent_of_the_mean_size": 11.9, "mean_absolute_difference_in_changes_between_members_as_percent_of_their_mean_size": 77.6}, "rev-vdW-DF2 against r²SCAN+rVV10": {"on_each_member's_sign": {"agree": 4, "disagree": 0}, "on_each_pair's_order": {"agree": 5, "disagree": 0, "too_close_to_tell": 1}, "mean_difference": 0.215, "mean_absolute_difference_as_percent_of_the_mean_size": 25.5, "mean_absolute_difference_in_changes_between_members_as_percent_of_their_mean_size": 38.8}, "RPBE against r²SCAN+rVV10": {"on_each_member's_sign": {"agree": 0, "disagree": 4}, "on_each_pair's_order": {"agree": 4, "disagree": 0, "too_close_to_tell": 2}, "mean_difference": 1.22, "mean_absolute_difference_as_percent_of_the_mean_size": 145.1, "mean_absolute_difference_in_changes_between_members_as_percent_of_their_mean_size": 40.3}}}, {"quantity": "the reaction energy, in eV", "methods_and_checks": ["A model of a step in thermal atomic layer etching. Materials and reagents are varied systematically, so this pair needn't be a known or workable etch. A star marks what is bound to the surface. Each gas is the one written molecule, though some would condense or form dimers, as those of Al and Ga do strongly. Plane-wave PAW DFT on slabs in the DFT code, with no zero-point terms. A learned potential proposed the structures, r²SCAN+rVV10 converged them, and any other method is a single point on those. This sort missed our check against the temperatures at which chlorosilanes begin to exchange Cl for F on fluoride powders, which tests only an order. Over 14 cases, the path's highest point over the free reagent in r²SCAN+rVV10 put 16 of 22 like pairs (73%) in the measured order, where the mark was 75% and chance gives 50%. No other reagent or sort of surface was tested. Si(CH₃)₄, which doesn't react, lay above SiCl₄ on 5 of the 5 fluorides that have both values, where the mark was 5 of 6. No single step's measured barrier was found. RPBE has no dispersion term, so can put a state that dispersion binds, as it does a large adsorbed molecule, far too high. The methods' agreement is therefore also counted without it. A search with twice the effort and another seed led DFT to a highest saddle or a product over 0.1 eV lower in 8 of 28 repeated cases (by up to 1.19 eV), and to another sort of outcome in 3. On bare oxides alone, it found a lower one in 4 of 7. "], "members": [{"member": "CoCl₂", "note": "Cl* + Zn(C₂H₅)₂ → C₂H₅* + ZnCl(C₂H₅). The gap all but closes on the way. The surface after is in the lowest form that was found with the ligand on that atom, and not the path's own. In r²SCAN+rVV10 another spin of the surface lies within 0.3 eV, which the other methods didn't calculate and may prefer. In that form, the gap has all but closed in r²SCAN+rVV10, and the methods can differ much over that. Its own record lists a doubt.", "r²SCAN+rVV10": 0.54, "rev-vdW-DF2": -0.43, "RPBE": -0.04}, {"member": "FeCl₂", "note": "Cl* + Zn(C₂H₅)₂ → C₂H₅* + ZnCl(C₂H₅). The gap all but closes on the way. The surface after is in the lowest form that was found with the ligand on that atom, and not the path's own. Its own record lists a doubt.", "r²SCAN+rVV10": 0.56, "rev-vdW-DF2": 0.44, "RPBE": 0.53}, {"member": "MgCl₂", "note": "Cl* + Zn(C₂H₅)₂ → C₂H₅* + ZnCl(C₂H₅). The surface after is in the lowest form that was found with the ligand on that atom, and not the path's own. Its own record lists a doubt.", "r²SCAN+rVV10": 1.05, "rev-vdW-DF2": 1.0, "RPBE": 1.11, "HSE06-D3(BJ)": 1.01, "ωB97M-V": 1.01}, {"member": "NiCl₂", "note": "Cl* + Zn(C₂H₅)₂ → C₂H₅* + ZnCl(C₂H₅). The gap all but closes on the way. The surface after is in the lowest form that was found with the ligand on that atom, and not the path's own. In r²SCAN+rVV10 another spin of the surface lies within 0.3 eV, which the other methods didn't calculate and may prefer. r²SCAN+rVV10 chose that product, and in rev-vdW-DF2 and RPBE the path's own is lower. Its own record lists a doubt.", "r²SCAN+rVV10": 0.59, "rev-vdW-DF2": 0.25, "RPBE": 0.67}], "agreement": {"margin": 0.03, "all methods but RPBE": {"on_each_member's_sign": {"agree": 3, "disagree": 1}, "on_each_pair's_order": {"agree": 4, "disagree": 0, "too_close_to_tell": 2}}, "all methods": {"on_each_member's_sign": {"agree": 3, "disagree": 1}, "on_each_pair's_order": {"agree": 4, "disagree": 1, "too_close_to_tell": 1}}, "rev-vdW-DF2 against r²SCAN+rVV10": {"on_each_member's_sign": {"agree": 3, "disagree": 1}, "on_each_pair's_order": {"agree": 4, "disagree": 0, "too_close_to_tell": 2}, "mean_difference": -0.37, "mean_absolute_difference_as_percent_of_the_mean_size": 54.0, "mean_absolute_difference_in_changes_between_members_as_percent_of_their_mean_size": 191.0}, "RPBE against r²SCAN+rVV10": {"on_each_member's_sign": {"agree": 3, "disagree": 1}, "on_each_pair's_order": {"agree": 4, "disagree": 0, "too_close_to_tell": 2}, "mean_difference": -0.117, "mean_absolute_difference_as_percent_of_the_mean_size": 27.4, "mean_absolute_difference_in_changes_between_members_as_percent_of_their_mean_size": 132.7}}}]}